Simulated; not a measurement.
{"material": "Pt₃In on GaN(0001)", "family": "contacts to nitride semiconductors", "design": {"semiconductor": "GaN", "face": "(0001)", "contact": "Pt3In"}, "name": "Pt₃In on GaN(0001)", "semiconductor": "GaN", "semiconductor_face": "(0001)", "contact": "Pt3In", "contact_structure": "relaxed from COD 9009698", "contact_space_group": "Pm-3m", "spin": "none, so any magnetic order is left out", "terminating_element": null, "segregated_element": null, "method": "Periodic cells of alternating semiconductor and contact, each with two interfaces and its own orientation of the contact, which takes the strain. The learned potential PET-MAD chose each cell's endings and arrangement. Our DFT code then relaxed all but the semiconductor's middle in r²SCAN (PAW, 480 eV). A barrier joins r²SCAN's Fermi level to the bulk's HSE06 band edges through the electrostatic potential in that middle, with spin–orbit coupling in the valence edge. It is the named face's, and the interface energy is the mean of that face's and the opposite one's. The interface energy is against the bulk semiconductor and the strained contact, whose strain energy is the learned potential's, at the chemical potentials given, which are in the middle of any range that is left free, and against the pure element for any added atoms. That with no reservoir has each cell at the potentials that favour it least, of those that the two crystals allow. A relaxation has settled once its forces are under 0.12 eV/Å and the next step promises under 0.03 eV, or once they are under 0.35 eV/Å and two steps have gained under 0.03 eV.", "check_against_measurements": {"summary": "This method failed its comparison with measurements on such contacts. Against published electron barriers of 13 contacts on GaN and AlN, it was 1.16 eV off (root mean square), though studies of n-type and p-type layers differ by more than that among themselves. Within one study, the difference between two contacts was 1.00 eV off, which is worse than the 0.42 eV of predicting none. AlGaN₂, BN, most compounds and interface energies are unchecked. That comparison came before the search was made to favour stoichiometric faces, and a rerun of most of its cases was still worse than predicting none. The calculated gaps of GaN and AlN are 3.15 and 5.61 eV, against a measured 3.43 (Liu et al., MRS Proceedings) and 6.02 (Physical Review B 82, 075208, 2010). So these values are this method's, and aren't known to be a real contact's.", "properties": {}}, "notes": ["with one cell, the barrier is that of the arrangement found, and another search could give a different one", "on this polar face the barrier is rough, as the potential's slope in the semiconductor's middle is followed in a straight line to the face", "every interface is clean and at 0 K; the search lets the outer 3 to 4 Å of each crystal mix, which for a reactive metal can take up most or all of the contact, as that may be only 11 Å thick", "the search is short and can miss the lowest arrangement, and the barriers have no image lowering or band bending", "the k-mesh is shifted to leave out the zone's centre, so states at a band's very edge aren't sampled; a negative barrier means that the Fermi level lies in the band, and its size is rough", "VASP supplied the band edges' small steps from the k-mesh to the true extrema, and the spin–orbit shift", "in choosing the cells, any more or less N than a stoichiometric face has was priced at whichever end of the semiconductor's range of chemical potentials favours it least", "the search could add or remove outer atoms, so the element that meets the contact needn't be the one that usually ends this face"], "electron_barrier_eV": 1.42, "hole_barrier_eV": 1.73, "hse06_band_gap_eV": 3.15, "interface_energy_J_per_m2": 0.59, "interface_energy_with_no_reservoir_J_per_m2": 0.99, "values_are": "means over the cells", "cells_without_a_result": 0, "barrier_standard_error_eV": 0.27, "barrier_standard_error_is": "from the 0.27 eV by which such a contact's cells usually scatter", "chemical_potentials_against_the_elements_eV": {"Ga": -0.65, "N": -0.65, "Pt": -0.29, "In": -0.87}, "cells": [{"contact_face": "(111)", "contact_strains_percent": [-2.7, -2.7], "area_angstrom2": 26.4, "formula": "Ga26In6N24Pt18", "electron_barrier_eV": 1.42, "hole_barrier_eV": 1.73, "interface_energy_J_per_m2": 0.59, "rough_electron_barrier_at_the_opposite_face_eV": 1.93, "k_mesh": [6, 6, 1], "largest_force_eV_per_angstrom": 0.042, "relaxation_settled": true, "thickest_mixed_layer_angstrom": 0.0, "contact_atoms": 24, "contact_atoms_over_3.6_angstrom_from_the_semiconductors": 17, "structure_from_the_learned_potential": {"lattice_angstrom": [[0.0, 5.523, 0.0], [-4.783, -2.761, 0.0], [1.595, 0.913, 37.022]], "species": ["In", "Pt", "Pt", "Pt", "In", "Pt", "Pt", "Pt", "Ga", "Ga", "N", "N", "N", "Ga", "Ga", "Ga", "N", "N", "N", "Ga", "Ga", "Ga", "N", "N", "N", "Ga", "Ga", "Ga", "N", "N", "N", "Ga", "Ga", "Ga", "N", "N", "N", "Ga", "Ga", "Ga", "N", "N", "N", "Ga", "Ga", "Ga", "N", "N", "N", "Ga", "Ga", "Ga", "N", "N", "N", "Ga", "Ga", "Ga", "Pt", "Pt", "Pt", "In", "In", "Pt", "Pt", "Pt", "In", "Pt", "Pt", "Pt", "In", "Pt", "Pt", "Pt"], "cartesian_positions_angstrom": [[-4.78, -0.92, -14.296], [-4.785, 1.84, -14.274], [-2.388, 0.454, -14.273], [-2.388, 3.222, -14.272], [-1.594, -0.919, -11.86], [-3.975, 3.204, -11.837], [-3.975, 0.474, -11.837], [-1.611, 1.841, -11.837], [-4.78, -0.921, -9.964], [-3.188, 1.837, -9.938], [-4.779, -0.92, -8.093], [-3.186, 1.841, -8.075], [-1.591, 4.602, -8.105], [-0.058, -0.03, -7.459], [-3.129, -0.038, -7.46], [-1.587, 2.828, -7.46], [-3.194, 0.003, -5.508], [0.008, 0.004, -5.507], [-1.592, 2.754, -5.508], [0.001, 1.841, -4.867], [-1.593, -0.92, -4.872], [-3.186, 1.841, -4.869], [0.0, 1.841, -2.917], [-1.594, -0.92, -2.917], [-3.188, 1.841, -2.917], [-3.188, 0.0, -2.277], [0.0, 0.0, -2.277], [-1.594, 2.761, -2.277], [-3.188, 0.0, -0.32], [0.0, 0.0, -0.32], [-1.594, 2.761, -0.32], [0.0, 1.841, 0.32], [-1.594, -0.92, 0.32], [-3.188, 1.841, 0.32], [0.0, 1.841, 2.277], [-1.594, -0.92, 2.277], [-3.188, 1.841, 2.277], [-3.188, 0.0, 2.917], [0.0, 0.0, 2.917], [-1.594, 2.761, 2.917], [-3.19, -0.0, 4.876], [-0.002, -0.001, 4.874], [-1.595, 2.761, 4.865], [-0.007, 1.842, 5.508], [-1.595, -0.927, 5.508], [-3.184, 1.845, 5.508], [-0.015, 1.845, 7.462], [-1.594, 4.587, 7.462], [-3.182, 1.849, 7.462], [-3.191, -0.0, 8.066], [-0.003, 0.0, 8.081], [-1.598, 2.76, 8.146], [-3.193, -0.002, 9.994], [-0.004, -0.002, 10.022], [-1.598, 2.76, 10.148], [-1.608, -0.866, 10.721], [-4.733, -0.941, 10.721], [-3.235, 1.802, 10.722], [-4.056, -1.363, 13.114], [-3.936, 1.422, 13.115], [-1.584, -0.073, 13.115], [-1.599, 2.759, 13.316], [-3.189, -0.004, 15.538], [-0.813, 1.36, 15.635], [-3.194, 2.777, 15.636], [-0.778, 4.129, 15.636], [-4.782, 2.756, 17.993], [-2.392, 4.137, 17.999], [-4.779, -0.007, 17.999], [-2.394, 1.37, 18.0], [-1.593, 2.755, 20.372], [-3.983, 1.374, 20.361], [-1.592, -0.009, 20.361], [-3.988, -1.39, 20.362]]}, "structure_relaxed_in_r2scan": {"lattice_angstrom": [[0.0, 5.523, 0.0], [-4.783, -2.761, 0.0], [1.596, 0.929, 37.066]], "species": ["In", "Pt", "Pt", "Pt", "In", "Pt", "Pt", "Pt", "Ga", "Ga", "N", "N", "N", "Ga", "Ga", "Ga", "N", "N", "N", "Ga", "Ga", "Ga", "N", "N", "N", "Ga", "Ga", "Ga", "N", "N", "N", "Ga", "Ga", "Ga", "N", "N", "N", "Ga", "Ga", "Ga", "N", "N", "N", "Ga", "Ga", "Ga", "N", "N", "N", "Ga", "Ga", "Ga", "N", "N", "N", "Ga", "Ga", "Ga", "Pt", "Pt", "Pt", "In", "In", "Pt", "Pt", "Pt", "In", "Pt", "Pt", "Pt", "In", "Pt", "Pt", "Pt"], "cartesian_positions_angstrom": [[-4.778, -0.916, -14.275], [-4.78, 1.845, -14.312], [-2.386, 0.464, -14.314], [-2.388, 3.224, -14.328], [-1.595, -0.924, -11.874], [-3.976, 3.204, -11.834], [-3.976, 0.475, -11.83], [-1.611, 1.838, -11.834], [-4.782, -0.922, -9.963], [-3.185, 1.845, -9.925], [-4.781, -0.921, -8.092], [-3.187, 1.84, -8.063], [-1.593, 4.601, -8.108], [-0.06, -0.031, -7.459], [-3.13, -0.038, -7.46], [-1.588, 2.828, -7.459], [-3.194, 0.001, -5.503], [0.005, 0.004, -5.502], [-1.592, 2.755, -5.502], [0.001, 1.841, -4.869], [-1.594, -0.92, -4.874], [-3.188, 1.841, -4.872], [0.0, 1.841, -2.917], [-1.594, -0.92, -2.917], [-3.188, 1.841, -2.917], [-3.188, 0.0, -2.277], [0.0, 0.0, -2.277], [-1.594, 2.761, -2.277], [-3.188, 0.0, -0.32], [0.0, 0.0, -0.32], [-1.594, 2.761, -0.32], [0.0, 1.841, 0.32], [-1.594, -0.92, 0.32], [-3.188, 1.841, 0.32], [0.0, 1.841, 2.277], [-1.594, -0.92, 2.277], [-3.188, 1.841, 2.277], [-3.188, 0.0, 2.917], [0.0, 0.0, 2.917], [-1.594, 2.761, 2.917], [-3.189, -0.0, 4.878], [-0.002, -0.001, 4.874], [-1.595, 2.76, 4.864], [-0.008, 1.842, 5.505], [-1.594, -0.929, 5.505], [-3.185, 1.846, 5.505], [-0.017, 1.843, 7.46], [-1.593, 4.586, 7.46], [-3.181, 1.85, 7.46], [-3.191, -0.001, 8.06], [-0.003, -0.002, 8.079], [-1.596, 2.759, 8.143], [-3.192, -0.002, 9.983], [-0.005, -0.003, 10.028], [-1.598, 2.758, 10.151], [-1.614, -0.867, 10.722], [-4.728, -0.939, 10.724], [-3.236, 1.798, 10.718], [-4.058, -1.361, 13.121], [-3.922, 1.409, 13.12], [-1.592, -0.089, 13.121], [-1.596, 2.751, 13.307], [-3.194, -0.013, 15.57], [-0.817, 1.352, 15.634], [-3.198, 2.768, 15.63], [-0.778, 4.13, 15.637], [-4.782, 2.757, 17.998], [-2.396, 4.134, 18.003], [-4.782, -0.001, 18.002], [-2.388, 1.374, 18.001], [-1.586, 2.769, 20.391], [-3.97, 1.391, 20.364], [-1.586, 0.006, 20.364], [-3.982, -1.371, 20.366]]}}], "notes_on_the_results": {"notes": ["the search could add or remove atoms at the chemical potentials given, as if from a reservoir, and the interface energy includes what that gained; had the two crystals been their only source, with pure elements left over, the same cells would give 0.99 J/m², or less if those elements reacted in turn"]}, "run_times": ["structure search with the learned potential PET-MAD, 2 runs (74 to 131 atoms): 291 to 583 s each on 16 vCPUs (AMD EPYC, Intel Xeon).", "r²SCAN relaxation in our DFT code (74 atoms): 95 s on 16 vCPUs (AMD EPYC).", "r²SCAN single point in our DFT code (74 atoms): 553 s on 16 vCPUs (AMD EPYC)."]}